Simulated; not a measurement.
{"formula": "Fe3Al4", "space_group": "I4/mmm", "property": "plasma frequency and Fermi velocity", "method": {"name": "r²SCAN", "program": "The DFT code and BoltzTraP2 26.3.1", "known_error": "In our tests on 28 metals, its plasma frequencies missed the measured ones by 13% in the median and were mostly too high, most of all in the magnets Fe and FeSn, at 1.7 and 2.6 times the measured."}, "notes": ["BoltzTraP2 interpolated the bands from 218 irreducible k-points. The sums over the Fermi surface are at 300 K, without spin–orbit coupling. The plasma frequency is Drude's, unscreened. All electrons are taken to have one mean free path λ, which isn't calculated. Correlations that make electrons heavier are left out.", "These are the figures of the magnetic order that is given, and can change much with that order.", "The remaining notes are on the crystal's structure and ground state.", "r²SCAN puts the magnetic metals Cr, Fe and Co too low in energy beside many of their compounds, so one that has been made can seem unstable, most of all where that element is among its competing phases.", "r²SCAN can give a metal moments that are too large, or that the real one lacks, and can choose the wrong order."], "caution": "The crystal's structure or ground state is in some doubt; see the notes after the results.", "structure": {"cell": {"a": 3.006, "c": 19.705}, "sites": [["Fe", "2a", 0, 0, 0], ["Fe", "4e", 0, 0, 0.2826], ["Al", "4e", 0, 0, 0.1501], ["Al", "4e", 0, 0, 0.4345]], "relaxed_in": "r²SCAN", "starting_structure": "a calculated one from the Alexandria database"}, "values": {"plasma_frequency_eV": 3.53, "rms_fermi_velocity_1e5_m_per_s": 4.07, "resistivity_times_mean_free_path_1e-16_ohm_m2": 17.0, "lowest_plasma_frequency_eV": 3.33, "highest_plasma_frequency_eV": 3.63, "resistivity_times_mean_free_path_along_best_axis_1e-16_ohm_m2": 15.7, "resistivity_times_mean_free_path_along_worst_axis_1e-16_ohm_m2": 20.5, "spin_polarisation_of_current_percent": 48}, "ground_state": {"method": "r²SCAN", "program": "dft", "energy_above_hull_meV_per_atom": 55, "magnetic_order": "ferromagnetic", "kind_of_order_is_decided_in_this_method": false}, "notes_on_the_results": {"notes": ["The plasma frequency is 3.63 eV in the ab plane and 3.33 along c, with a root mean square of 3.53.", "The resistivity times λ is 15.7 × 10⁻¹⁶ Ω m² in the ab plane and 20.5 along c, with a harmonic mean of 17.0.", "The mean plasma frequency is 3.04 eV for the majority spin and 1.80 eV for the minority spin, which add in squares. In these sums the two spins have 0.22 and 0.15 states per eV and atom, with root-mean-square velocities of 4.57 and 3.24 × 10⁵ m/s. With one relaxation time, the current's spin polarisation is 48%, in favour of the majority spin.", "The remaining notes are on the crystal's structure and ground state.", "The crystal lies 55 meV per atom above another structure of this formula, one built by analogy with a form of Fe₃Ga₄, in space group C2/m.", "The magnetic order is undecided, since the lowest states are too close to rank with confidence."]}, "run_times": {"this_property": ["r²SCAN single point with band energies, 3 runs (7 atoms, 1,024 k-points, spin-polarised): from 6 s (bands at 108 k-points) to 13 s (bands at 320 k-points) on 16 vCPUs (AMD EPYC), summing to 28 s.", "BoltzTraP2, band interpolation and Boltzmann transport, 2 runs (7 atoms): 7 s (9 bands, 108 irreducible k-points) and 9 s (10 bands, 218 irreducible k-points) on 4 vCPUs (AMD EPYC).", "Together these used 8.5 vCPU-minutes."]}}